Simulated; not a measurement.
{"formula": "Sc3Ag2Ga4", "space_group": "C2/m", "property": "relaxed structure and formation energy", "method": {"name": "r²SCAN", "program": "dft", "known_error": "On alloys and other crystals with few anions or none in our tests, it missed measured formation enthalpies by 0.05 eV per atom and volumes by 1.5% on average. Its competing phases and elements may have used any of our builds. Put on one zero, their energies agreed within 0.13 meV per atom in nine of ten, but about one magnetic run in fifty ended in another state."}, "notes": ["A learned potential took the relaxation's first steps, and DFT finished it. No distortion of lower symmetry was looked for, except any that an order of spins or orbitals brings, so the crystal may be unstable against one.", "The hull is built from a list of measured and predicted phases of these elements, in the same method. Most of those were relaxed by a learned potential and then loosely by DFT, which in a few left the potential's cell as it was.", "In our tests the cohesive energies of 22 transition metals missed by 0.4 eV per atom on average, and a compound carries its elements' errors in proportion.", "The states at the Fermi level are averaged over about 0.1 eV.", "A label such as Sc1 counts that element's sites, in the structure's order.", "The formation energy is relative to hcp Sc (ferromagnetic in r²SCAN, unlike the real metal; the moments lower that metal by about 40 meV per Sc atom), fcc Ag and α-Ga.", "Our list of phases has no other structure of this formula, so none was compared."], "structure": {"cell": {"a": 10.089, "b": 4.421, "c": 8.236, "beta": 116.79}, "sites": [["Sc", "2a", 0, 0, 0], ["Sc", "4i", 0.3344, 0, 0.3358], ["Ag", "4i", 0.3863, 0, 0.721], ["Ga", "4i", 0.0387, 0, 0.3737], ["Ga", "4i", 0.2541, 0, 0.9235]], "relaxed_in": "r²SCAN", "before_relaxation": {"source": "a calculated one from the Alexandria database", "space_group": "C2/m", "cell": {"a": 10.144, "b": 4.464, "c": 8.324, "beta": 117.5}, "sites": [["Sc", "2a", 0, 0, 0], ["Sc", "4i", 0.3355, 0, 0.3348], ["Ag", "4i", 0.3853, 0, 0.7199], ["Ga", "4i", 0.0416, 0, 0.3762], ["Ga", "4i", 0.2558, 0, 0.9248]]}}, "values": {"formation_energy_eV_per_atom": -0.527, "energy_above_hull_meV_per_atom": 4, "cohesive_energy_eV_per_atom": 3.77, "band_gap_eV": 0.0, "states_at_fermi_level_per_eV_per_atom": 0.54, "unenhanced_sommerfeld_coefficient_mJ_per_K2_per_mol_of_atoms": 1.26, "density_g_per_cm3": 6.38, "volume_Å3_per_atom": 18.22, "magnetic_order": "none", "list_of_orders": [{"order": "parallel spins", "energy_meV_per_magnetic_atom": -2.3}, {"order": "no moments", "energy_meV_per_magnetic_atom": 0}], "dimensions_of_bonding": 3, "is_polar": false, "nearest_neighbours_Å": {"Ga–Ga": 2.53, "Ag–Ga": 2.56, "Sc–Ga": 2.9}, "neighbours": {"Sc1": "8 Ga (2 at 2.90, 2 at 2.92 and 4 at 3.17 Å), 4 Ag at 3.02 Å and 2 Sc at 3.26 Å", "Sc2": "8 Ga at 2.92 to 3.14 Å, 4 Ag (1 at 2.97, 2 at 3.02 and 1 at 3.06 Å) and 2 Sc at 3.21 and 3.26 Å", "Ag": "3 Ga (1 at 2.56 and 2 at 2.57 Å) and 6 Sc (1 at 2.97, 4 at 3.02 and 1 at 3.06 Å)", "Ga1": "2 Ga at 2.53 and 2.86 Å, 2 Ag at 2.57 Å and 6 Sc at 2.92 to 3.14 Å", "Ga2": "1 Ag at 2.56 Å, 3 Ga (2 at 2.56 and 1 at 2.86 Å) and 6 Sc at 2.90 to 3.17 Å"}, "lowest_mixture_of_other_formulas": [{"formula": "Sc2AgGa3", "space_group": "P3m1", "share_of_atoms": 0.667, "formation_energy_eV_per_atom": -0.56, "structure_is_by_analogy": true}, {"formula": "ScAgGa", "space_group": "Imm2", "share_of_atoms": 0.333, "formation_energy_eV_per_atom": -0.474, "structure_is_by_analogy": true}], "energy_above_that_mixture_meV_per_atom": 4}, "notes_on_the_results": {"notes": ["The relaxed crystal is itself among the listed phases, one from Alexandria.", "No state is clearly lower than this one, of those found from eight collinear starts. The list's distances and energies, per Sc, are from rougher runs with fewer k-points, on the structure relaxed from parallel spins. With the two compared states relaxed and with the full k-points, the lowest of them lies 0.1 meV per Sc below this state, which is too little to count."]}, "run_times": {"relaxation_and_ground_state": ["The learned potential PET-MAD, first guess at the structure, which DFT may not use (9 atoms): 10 s on 4 vCPUs (Intel Xeon).", "r²SCAN single point, 9 runs (9 atoms): from 9 s (192 k-points, light settings) to 28 s (192 k-points, spin-polarised, light settings) on 4 vCPUs (AMD EPYC), summing to 2.6 min.", "r²SCAN single point, 6 runs: from 10 s (9 atoms, 576 k-points) to 57 s (18 atoms, 120 k-points, spin-polarised, light settings) on 16 vCPUs (AMD EPYC), summing to 3.1 min.", "r²SCAN relaxation, 3 runs (9 atoms): from 12 s (240 k-points, 6 steps) to 57 s (576 k-points, spin-polarised, 4 steps) on 16 vCPUs (AMD EPYC), summing to 89 s.", "r²SCAN single point with band energies (9 atoms, 288 k-points, bands at 414 k-points): 12 s on 16 vCPUs (AMD EPYC).", "Together these used 88 vCPU-minutes."]}}